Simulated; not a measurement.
{"material": "amorphous SiO₂/largely crystalline HfO₂ with an oxide layer of Cs, at 3.6×10¹⁴ cations/cm²", "family": "thinner and thicker dipole layers between amorphous silica and largely crystalline hafnia", "design": {"dopant": "Cs", "codopant": null, "share": 50, "cations": 4}, "added_cations_1e14_per_cm2": {"Cs": 3.63}, "method": "Learned potentials made this structure. NEP89 quenched the two films, and PET-MAD relaxed them, and then, with every mass set to 25 u, melted the middle of the stack at 5000 K, held it at 3200 K for 4.5 ps, cooled it to 1400 K in 9 ps and then to 100 K, and relaxed it. r²SCAN at 500 eV (PAW, Γ point, dipole correction) then relaxed it for up to 12 steps, towards 0.12 eV/Å. Atoms tagged 0 stayed where the potentials put them, and those tagged 2 moved as one body. The undoped stacks' and crystalline oxides' values were calculated beforehand in the DFT code, with the same PAW files. A threshold shift is the vacuum step of a blank, which is the same stack with a layer of HfO₂, less this stack's. The blank's layer has as many cations as this one. What HSE06 adds to the blank is taken from a blank with eight. No cell was tested for whether bonds still join the silica to the hafnia.", "check_against_measurements": "At this dose the method failed its check. With La, Al and Y, mean shifts from the blank were 0.165 V off, where predicting no shift gives 0.166, though the three came out in the measured order. From the stack with no layer, which wasn't the check's zero, they were 0.05 V off. The measured values were interpolated or scaled from other doses, and the other elements and quantities are unchecked at this one. No measured shift was compared for Cs.", "limits": "There is no silicon channel, gate metal or fixed charge, and the layer was put at the interface by hand. The potentials have no explicit long-range electrostatics. PET-MAD's energies favour large dipoles more than r²SCAN's do, so it probably exaggerates differences between layers. The slab's free faces can set its gap. The melt's height is fixed by an assumed volume for each oxide, which the added thickness mostly repeats.", "note": "This is one small glass. Its step scatters from glass to glass by 0.6 to 1.2 V, depending on the layer, so only the mean of many is a prediction. A state's shares are as the DFT code divides it among the atoms, and another division would give other shares.", "zero_of_the_shifts": "The blank only adds HfO₂ to HfO₂, which should shift nothing, yet its vacuum step lies 0.21 ± 0.05 V from that of the stack with no layer, for an unknown cause. So the zero of these shifts is unsure by about that much, and those from the blank were mostly more negative than the measured ones.", "threshold_shift_of_all_cells_V": {"mean": -1.535, "standard_error": 0.116, "cells": 126, "mean_from_the_stack_with_no_layer": -1.317}, "r2SCAN": {"vacuum_step_hafnia_less_silica_eV": 0.317, "slab_gap_eV": 3.508, "highest_filled_state_shares": {"O": 0.93, "Si": 0.06, "Hf": 0.0, "Cs": 0.01}, "lowest_empty_state_shares": {"O": 0.64, "Si": 0.32, "Hf": 0.02, "Cs": 0.02}, "threshold_shift_V": -0.609, "largest_force_left_eV_per_angstrom": 0.11, "dopants": {"Cs": {"effective_coordination_number": 6.82, "oxygen_bond_angstrom": 3.103, "share_of_its_oxygens_on_Si": 0.42, "share_of_its_oxygens_on_Hf": 0.67}}, "Si_O_Si_bridges": 45, "oxygens_on_one_Si": 5, "O_O_bonds": 0}, "structure_from_the_learned_potentials": {"cell_angstrom": [10.5, 10.5, 28.0], "elements": "O O O O Si O O Si O Si O Si O O O O O Si Si O O Si Si Si O Si O O O Si O O O Si Si O O O Si O Si O O Si O Si O O Si O O O O O Si O O O O O O Si O Si Si O O O Si O O Si O O Hf O O O O O Hf O Hf Hf O O O Hf Hf O Hf Hf O O Hf Hf O O O O O O O O O Hf O O Hf Hf O O O O O O O Hf O O O Hf Hf Hf O Hf Hf O O O Hf O O O Hf O O O Hf O Hf O Hf O Cs O Cs Cs O Cs", "tags": "111010101100111010101010011111110101000001110000000000011001110011110001112212122212112122222111111122121221212212112121112111222212211221112122111111", "positions_angstrom": [[8.455, 4.28, 11.049], [6.745, 9.66, 11.555], [8.928, 2.206, 12.507], [5.884, 2.443, 5.378], [9.065, 2.761, 11.009], [0.564, 1.267, 5.293], [5.836, 1.856, 12.05], [8.22, 1.629, 8.178], [8.854, 6.083, 9.274], [3.914, 5.338, 10.475], [4.979, 0.571, 7.144], [3.121, 4.092, 7.561], [7.962, 7.006, 11.611], [0.593, 9.448, 9.533], [1.174, 8.126, 11.76], [8.508, 2.124, 5.139], [9.294, 9.237, 11.503], [9.2, 8.319, 5.755], [1.567, 8.338, 8.851], [8.0, 7.351, 5.149], [5.459, 0.71, 9.796], [5.835, 0.018, 8.397], [7.855, 8.602, 11.068], [1.862, 1.843, 8.655], [3.276, 1.653, 5.509], [4.417, 7.858, 8.907], [8.375, 1.979, 9.742], [3.333, 4.732, 9.054], [10.397, 5.87, 11.501], [1.244, 6.643, 11.051], [6.74, 3.965, 13.383], [1.169, 6.881, 9.448], [7.012, 6.582, 7.426], [8.873, 5.825, 10.881], [3.934, 6.487, 6.048], [3.075, 8.665, 9.323], [9.583, 1.3, 7.375], [5.411, 6.386, 5.354], [4.66, 1.943, 6.328], [0.157, 7.94, 5.106], [6.974, 6.236, 5.825], [0.849, 0.288, 11.786], [2.376, 1.653, 10.105], [5.418, 3.326, 12.599], [1.915, 0.639, 7.564], [9.534, 1.0, 5.772], [1.792, 3.168, 7.693], [2.84, 7.321, 5.189], [8.152, 7.243, 8.387], [7.395, 0.229, 7.99], [2.162, 9.77, 5.303], [4.149, 7.168, 7.49], [7.429, 4.682, 5.507], [3.195, 5.057, 6.273], [1.643, 8.293, 5.686], [4.217, 10.256, 12.137], [4.742, 6.694, 10.017], [9.048, 9.944, 5.504], [7.467, 2.858, 7.42], [7.781, 8.381, 9.465], [4.795, 4.315, 11.384], [5.469, 0.328, 11.425], [4.41, 3.12, 7.417], [1.981, 0.748, 5.918], [1.343, 1.828, 11.494], [0.167, 2.61, 10.574], [5.537, 8.941, 8.565], [1.897, 2.536, 12.731], [7.337, 3.072, 5.812], [9.196, 7.953, 7.358], [1.437, 8.235, 7.283], [0.352, 9.414, 11.146], [5.663, 3.244, 17.108], [0.417, 8.861, 19.234], [2.184, 0.514, 22.466], [0.432, 6.913, 22.89], [4.828, 5.922, 15.883], [2.188, 9.761, 20.882], [6.964, 0.328, 17.951], [5.685, 9.768, 20.878], [9.183, 0.516, 22.464], [5.685, 7.242, 21.079], [9.038, 9.822, 18.639], [5.684, 0.518, 22.462], [7.542, 3.245, 19.082], [9.272, 1.291, 17.954], [5.684, 1.992, 21.072], [7.456, 2.069, 17.329], [7.436, 8.355, 21.362], [7.435, 4.473, 22.835], [5.684, 5.768, 22.467], [0.436, 3.101, 21.364], [3.936, 4.472, 22.838], [2.068, 6.08, 17.227], [9.124, 5.062, 18.814], [0.509, 2.344, 17.31], [7.479, 8.69, 19.263], [5.312, 8.542, 17.0], [4.16, 5.787, 18.663], [0.296, 3.477, 19.031], [0.435, 4.471, 22.835], [9.185, 7.236, 21.069], [10.072, 2.66, 15.534], [7.438, 6.915, 22.889], [9.564, 8.749, 17.095], [7.435, 3.105, 21.361], [2.185, 7.234, 21.076], [7.256, 5.757, 18.712], [3.933, 8.353, 21.366], [8.424, 2.891, 14.383], [7.435, 9.723, 22.837], [0.433, 9.72, 22.832], [4.472, 3.364, 13.948], [2.185, 1.984, 21.074], [1.363, 0.627, 17.536], [3.882, 8.368, 19.231], [3.932, 6.914, 22.894], [5.685, 4.248, 15.346], [9.186, 1.987, 21.074], [7.683, 4.219, 15.733], [3.908, 3.413, 19.33], [2.297, 4.618, 18.702], [3.934, 3.104, 21.364], [3.871, 7.181, 17.286], [4.094, 0.365, 18.512], [2.395, 9.901, 18.694], [2.184, 5.764, 22.467], [5.684, 4.52, 20.88], [3.934, 1.664, 22.89], [3.936, 9.722, 22.839], [5.696, 4.478, 18.811], [7.434, 1.665, 22.887], [9.182, 9.764, 20.879], [2.152, 3.42, 17.146], [5.584, 9.554, 18.686], [9.186, 4.514, 20.878], [0.434, 1.662, 22.893], [0.382, 6.103, 19.314], [0.49, 7.313, 17.728], [2.253, 8.553, 17.156], [9.184, 5.767, 22.461], [7.406, 1.565, 15.336], [0.436, 8.35, 21.361], [2.187, 4.513, 20.883], [0.375, 10.172, 14.736], [2.606, 5.821, 11.372], [7.579, 7.385, 15.531], [1.786, 4.738, 14.427], [9.68, 5.899, 17.104], [4.31, 0.417, 14.962]]}, "structure_after_r2SCAN": {"cell_angstrom": [10.5, 10.5, 28.0], "elements": "O O O O Si O O Si O Si O Si O O O O O Si Si O O Si Si Si O Si O O O Si O O O Si Si O O O Si O Si O O Si O Si O O Si O O O O O Si O O O O O O Si O Si Si O O O Si O O Si O O Hf O O O O O Hf O Hf Hf O O O Hf Hf O Hf Hf O O Hf Hf O O O O O O O O O Hf O O Hf Hf O O O O O O O Hf O O O Hf Hf Hf O Hf Hf O O O Hf O O O Hf O O O Hf O Hf O Hf O Cs O Cs Cs O Cs", "tags": "111010101100111010101010011111110101000001110000000000011001110011110001112212122212112122222111111122121221212212112121112111222212211221112122111111", "positions_angstrom": [[8.914, 4.197, 10.841], [6.902, 9.62, 11.594], [9.438, 2.114, 12.238], [5.884, 2.443, 5.378], [9.464, 2.664, 10.759], [0.564, 1.267, 5.293], [6.126, 1.849, 11.941], [8.22, 1.629, 8.178], [8.951, 6.101, 9.217], [4.055, 5.341, 10.384], [4.979, 0.571, 7.144], [3.121, 4.092, 7.561], [8.178, 6.954, 11.579], [0.643, 9.398, 9.502], [1.369, 8.128, 11.729], [8.508, 2.124, 5.139], [9.461, 9.23, 11.504], [9.2, 8.319, 5.755], [1.661, 8.336, 8.83], [8.0, 7.351, 5.149], [5.554, 0.655, 9.821], [5.835, 0.018, 8.397], [8.014, 8.573, 11.081], [1.862, 1.843, 8.655], [3.276, 1.653, 5.509], [4.484, 7.871, 8.878], [8.492, 1.93, 9.712], [3.364, 4.77, 9.019], [10.601, 5.895, 11.467], [1.454, 6.652, 11.027], [6.97, 4.03, 13.089], [1.347, 6.859, 9.426], [7.012, 6.582, 7.426], [9.105, 5.802, 10.805], [3.934, 6.487, 6.048], [3.161, 8.704, 9.303], [9.583, 1.3, 7.375], [5.411, 6.386, 5.354], [4.66, 1.943, 6.328], [0.157, 7.94, 5.106], [6.974, 6.236, 5.825], [1.166, 0.245, 11.683], [2.799, 1.532, 9.898], [5.645, 3.339, 12.36], [1.915, 0.639, 7.564], [9.534, 1.0, 5.772], [1.792, 3.168, 7.693], [2.84, 7.321, 5.189], [8.152, 7.243, 8.387], [7.395, 0.229, 7.99], [2.162, 9.77, 5.303], [4.149, 7.168, 7.49], [7.429, 4.682, 5.507], [3.195, 5.057, 6.273], [1.643, 8.293, 5.686], [4.367, 10.33, 12.163], [4.869, 6.708, 9.954], [9.048, 9.944, 5.504], [7.467, 2.858, 7.42], [7.821, 8.365, 9.49], [5.02, 4.286, 11.141], [5.647, 0.312, 11.444], [4.41, 3.12, 7.417], [1.981, 0.748, 5.918], [1.799, 1.684, 11.241], [0.55, 2.266, 10.038], [5.606, 8.928, 8.498], [2.144, 2.672, 12.349], [7.337, 3.072, 5.812], [9.196, 7.953, 7.358], [1.437, 8.235, 7.283], [0.523, 9.396, 11.118], [5.555, 3.19, 16.637], [0.3, 8.908, 18.743], [2.051, 0.544, 21.974], [0.298, 6.942, 22.399], [4.871, 5.911, 15.579], [2.054, 9.79, 20.39], [6.899, 0.337, 17.492], [5.552, 9.798, 20.387], [9.05, 0.545, 21.972], [5.551, 7.271, 20.588], [8.89, 9.856, 18.182], [5.551, 0.547, 21.971], [7.392, 3.242, 18.632], [9.219, 1.325, 17.491], [5.551, 2.021, 20.581], [7.424, 2.1, 16.883], [7.302, 8.384, 20.87], [7.302, 4.502, 22.344], [5.551, 5.797, 21.975], [0.303, 3.13, 20.872], [3.802, 4.501, 22.347], [1.979, 6.119, 16.797], [9.006, 5.09, 18.29], [0.476, 2.365, 16.876], [7.346, 8.694, 18.774], [5.184, 8.604, 16.517], [4.05, 5.815, 18.243], [0.201, 3.53, 18.549], [0.301, 4.5, 22.344], [9.052, 7.266, 20.578], [10.245, 2.678, 15.038], [7.304, 6.944, 22.397], [9.422, 8.784, 16.641], [7.302, 3.134, 20.87], [2.051, 7.263, 20.584], [7.127, 5.746, 18.135], [3.8, 8.382, 20.874], [8.56, 2.8, 14.024], [7.302, 9.752, 22.345], [0.3, 9.75, 22.341], [4.656, 3.415, 13.655], [2.051, 2.013, 20.583], [1.319, 0.654, 17.039], [3.765, 8.384, 18.732], [3.799, 6.943, 22.402], [5.815, 4.315, 15.036], [9.052, 2.016, 20.583], [7.791, 3.937, 15.585], [3.791, 3.422, 18.836], [2.213, 4.647, 18.247], [3.801, 3.133, 20.872], [3.771, 7.235, 16.882], [3.972, 0.386, 18.054], [2.278, 9.911, 18.233], [2.051, 5.793, 21.976], [5.551, 4.549, 20.389], [3.801, 1.693, 22.398], [3.803, 9.751, 22.348], [5.564, 4.482, 18.34], [7.3, 1.694, 22.396], [9.049, 9.794, 20.387], [2.109, 3.437, 16.698], [5.485, 9.606, 18.209], [9.052, 4.543, 20.386], [0.301, 1.691, 22.402], [0.188, 6.177, 18.838], [0.368, 7.348, 17.255], [2.142, 8.588, 16.669], [9.051, 5.796, 21.97], [7.642, 1.394, 14.9], [0.302, 8.379, 20.87], [2.054, 4.542, 20.391], [0.123, 10.141, 14.469], [2.813, 5.838, 11.357], [7.443, 7.524, 15.095], [1.852, 4.773, 14.152], [9.587, 5.942, 16.579], [3.912, 0.732, 14.889]]}, "run_times": ["melt and quench of 2 cells with the learned potential PET-MAD, 64 runs (150 atoms): 2,106 to 4,467 s each on 4 vCPUs (AMD EPYC, Intel Xeon).", "r²SCAN relaxation, 127 runs (150 atoms): 109 to 1,030 s each on 16 vCPUs (AMD EPYC, Intel Xeon).", "HSE06 single point, 4 runs (150 atoms): 405 to 669 s each on 16 vCPUs (AMD EPYC, Intel Xeon)."]}